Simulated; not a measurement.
{"film": "Rh", "face": "Rh(100)", "precursor": "Rh(hfac)(CO)2", "co_reactants": ["B2H6"], "abbreviations": {"Hhfac": "hexafluoroacetylacetone (enol), C5H2O2F6", "hfac": "hexafluoroacetylacetonate, C5HO2F6"}, "about": "A calculated cycle of thermal atomic layer deposition (ALD), in growth on one face of the film itself, so it says nothing of nucleation on another material. Its values are calculated, and use a measurement only where they say so. The precursor and the process may never have been tried, and volatility wasn't calculated. * marks an adsorbed species, (g) a gas and (s) a solid. Formulas show which atoms are joined, and no multiple bonds.", "caveat": "In rev-vdW-DF2's tests of this slab with Cl, CO and an adatom, a finer k-mesh than the energies' moved an energy of adsorption by up to 0.01 eV (0.6%), a wider cell (where the site was the same) by 0.007 eV (0.4%), and more held layers by 0.02 eV (1.1%), where the percentages are of those energies' mean size.", "series": ["Thermal ALD on Rh(100) with B2H6, in which the metal's precursor changes", "Thermal ALD on Rh(100) from Rh(hfac)(CO)2, in which the co-reactant changes", "Thermal ALD from Rh(hfac)(CO)2 and B2H6, in which the film or its face changes"], "conditions": "Rh(hfac)(CO)2 at 10 Pa for 2 s, then B2H6 at 100 Pa for 10 s, each followed by 5 s in vacuum. Single BH3 units are in equilibrium with larger molecules, which are taken to land as such units with no barrier.", "method": {"slab": "The slab was cut from the crystal at rev-vdW-DF2's lattice (a = 3.811 Å), and is 7.6 Å thick, with its lowest 60% of atoms held. In rev-vdW-DF2 its surface energy is 14% above that of the lowest face that was tried, (111).", "dft": "Plane-wave PAW DFT in our DFT code. Each adsorbed fragment and each step was calculated alone on a slab about 11 to 14 Å wide. Learned potentials proposed poses and paths, and rev-vdW-DF2 gave the structures and the adsorbates' harmonic vibrations. r²SCAN+rVV10, optB88-vdW and RPBE are single points on those. optB88-vdW is close kin to rev-vdW-DF2, so their agreement shows little. RPBE has no dispersion, and can leave a molecule unbound on those structures, which acts as a false barrier to its landing, so its kinetics means little for bulky precursors.", "network": "The steps were listed by rule: the loss of each ligand, the scissions of small fragments, chosen transfers of H and of ligands, and the ways to volatile products. A step outside that list may be faster. A metal complex or silane that any of our cycles doses is taken only in the pose in which it lands, even where a step makes it on the face. Some have a form that is lower by 0.2 to about 2 eV, so such a step can be far too slow. A larger ligand breaks down only by the one or two routes that a rough search with the learned potential PET-MAD found easiest, and takes H in one order. That choice matters: for one Ru precursor, adding other cycles' carbon fragments cut the growth 7 to 600 times, and the precursor's own deposition thousands of times.", "rates": "Harmonic transition-state theory, on the adsorbates' own modes less a saddle's lowest, with those under 50 cm⁻¹ raised to that, and ideal gases with their full entropy. There's no tunnelling, and equivalent paths count once. Diffusion and a molecule's landing in its adsorbed state are assumed to have no barrier. An atom joins or leaves a solid, with no barrier, as a bare adatom. On a flat face a lone one usually lies well above the solid, so the last ligand may leave more easily at a real step or island. A metal atom can also do so with one of the face's O, as at a kink, and in a further run with one halogen. Either can give etching, which may or may not be real. Where DFT's layers of a compound film's own elements, or of Al or Zn, gather into islands, atoms also pass straight between those and the solids, which can speed etching as well as growth, though a step's values are a lone adatom's. Other atoms first have to leave theirs.", "simulation": "Our own mean-field rate equations, with 15 sites a nm² and nothing fitted to measurements, ran from the clean face for up to 100 cycles. Residues can go on building up for thousands, so even a growth that isn't marked as still changing may later fall, or stop. By-products never return, one with a metal, Si or B but no C or H leaves no faster than its vapour pressure in that functional allows (where it isn't also a reactant, and the calculated solids and 100 Pa of O2 can make it up; RPBE's is often many powers of ten above the others', and can give false etching), and the face keeps its structure. In a cycle, residues stay on top and block the face, and a solid that their chemical potentials favour is only noted. The precursor was also run by itself, on the steps that all its cycles on this face share, and once more with its metal's carbides, nitrides, oxides and phosphides free to grow and one atomic layer of the film within reach. Any carbon of its own can also become graphite, with no barrier, in a third such run, and in no other. In those three its own O, and its N except on a nitride, are crowded as its other fragments are. No other solid has a surface of its own, so the model can miss the growth of an oxide that ends a real window. The cycles ended sooner only where they repeated exactly, or were very slow to integrate. Any others are marked as still changing if their deposit varied by over 5% plus 0.005 atoms a nm² in the last 30, unless they swing. A swing's mean can depend on the time steps. Si or B that nothing takes up stays adsorbed, so its dose limits itself by assumption. Bare foreign adatoms that are under 1e-20 a site name no solid, unless the face also holds islands of them, or bare carbon chains.", "crowding": "A fragment's binding weakens as in DFT's layers of it, or of one with the same two or more atoms other than H, and steeply beyond the densest, which a small cell can make too sharp for a large ligand. Any other, and NH3, is raised by the layer's spreading pressure times its van der Waals footprint, and if it's volatile by at most its binding. Any attraction in DFT's layers is left out, unless single atoms gather into islands. A gas with a calculated vapour pressure counts as volatile above 1e-4 Pa, a sharp switch that can itself start or stop the growth. Only this cycle's own layers lend their curves, so another cycle on this face may crowd the same fragment differently. A molecule that may lie on top of the layer takes almost no room, so one that evaporates slowly can pile up past a layer. A metal complex's saddle is raised as its reactants are, and any other by the mean of its two sides. There are no hydrogen bonds between unlike species, so NH3 and H2O are hindered too much. In 5678 of our rev-vdW-DF2 calculations of a fragment or a saddle in a layer of another, made after this rule was chosen, the mean rise was 0.52 eV, and 0.80 eV by this rule, whose mean error was 0.50 eV (77% of the rises' mean size). 40% of those layers were of O, CO, Cl or F, and 75% on pure metals. A full layer can jam, since a step's products need their whole size in it, which can give a false lack of growth. Growth can be very sensitive to those sizes: making one residue 7% smaller cut one cycle's a hundredfold, and giving fragments that differ only in H their own sizes, in place of one, moved some onsets by over 200 K, in several functionals alike. The model also assumes that H crowds only H, that bare metal atoms crowd only each other, that a co-reactant's own O, N, halogen, Si, B, Al or Zn species crowd only each other (but for O beside a halide or oxide precursor), and that all the rest crowd each other. In DFT's layers those groups do crowd each other. The assumption stands in for a real layer's defects and for reactions on top of it, so the groups' amounts can add up to more than a real face holds. One further run has a single group. Where a layer was calculated in two cells, and its lone fragment binds more strongly in the wider one than in the narrower, that gain is left out, as is any smaller repulsion. B with one or two H or halogens and no layer of its own is assumed to be crowded as B is, since by its footprint a full layer of B could never leave."}, "checks_against_measurements": ["This model missed our pass mark against published processes (70% of each outcome right, and temperatures within 50 K, better than guessing their median and 75% in order). So did an earlier version, whose cases guided its changes. It ran at its own doses, on flat faces, and is fitted to no case, but wasn't built blind to any. Growth counted, self-limited or not, at any temperature that the paper tried, unless one foreign solid stayed favoured. The figures are rev-vdW-DF2's. Its new cases are too few for a pass. Of 6 processes that grew the metal, it grew it in 3, but all of those are just old cases with one more dose. In 6 that grew an oxide or a nitride, it grew no metal, but nothing else either. For 7 precursors, its temperatures of decomposition were a mean 219 K from the published ones (42% of the absolute temperature; +162 K with its sign), or 120 K (23%; +40 K) if their carbon can become graphite, against 85 K for guessing their median. Many of the published ones are only upper bounds, and one is disputed. On the old cases, which are no test of the changes, it grew the metal in 19 of the 24 that did (RPBE in 4, and rev-vdW-DF2 in 2 if every adsorbate crowds every other), and wrongly in 3 of the 11 that didn't. It was off by 78 K (16%; +58 K) in 18 lowest reported temperatures of growth, against 47 K for guessing, and by 267 K (50%; +255 K) in 8 of decomposition, or 126 K (24%; +37 K) with graphite, against 86 K. Temperatures outside 50 to 650 °C count as those ends, and without graphite 9 of the 15 precursors didn't decompose below 650 °C. Most of the processes that grew the metal burn the ligands of Ru, Rh or Ir, and none confirms the model's growth from a chloride, or of a silicide or an aluminide.", "The model also missed our pass mark on published processes for Co, Cu, Ni, Pt, W and four nitrides, with no silicide or aluminide among them. They were listed beforehand, but the model was then changed after runs on closely related cycles, and a few weren't calculated. In rev-vdW-DF2 it grew the metal in 13 of 15 that did (7 if every adsorbate crowds every other, and 4 in RPBE), though two of those were only a Cu precursor's own decomposition. The count stayed at 13 until more of nitrogen's steps were added, which made it 14, but that came after these results had been seen, so the gain is no test. It grew the metal in just 2 of 12 more that had been set aside as poorer tests. It grew a conducting nitride in 2 of 10 that did, and only from 450 °C. Of 28 that gave an oxide, another nitride or nothing, it wrongly grew the conductor in 11 (4 with that crowding), and nothing in 14. With O₂ or O₃ as the only co-reactant, all 12 processes of Co, Cu, Ni and W really gave oxides, but it gave the metal in 7. It was off by a mean 122 K (23% of the absolute temperature; +89 K with its sign) in 11 lowest reported temperatures of growth, most of all on the nitrides, against 79 K for guessing their median. In 11 temperatures of decomposition, many only bounds and none on Cu or Ni, it was off by 264 K (51%; +264 K), or 135 K (26%; +84 K) with graphite, against 66 K. Those figures count as 650 °C the 2 that didn't grow below that, and the 7 that didn't decompose (1 with graphite).", "Against the tabulated enthalpies of 26 whole reactions of 12 precursors (halides, carbonyls and RuO₄), for each molecule of precursor, the mean absolute error was 1.57 eV (47% of the mean size) in rev-vdW-DF2, 1.59 (47%) in r²SCAN+rVV10, 1.94 (57%) in optB88-vdW and 1.76 (52%) in RPBE. Every one was too far uphill in every method, so the methods' spread doesn't show this error. VASP repeated three of them in all but RPBE, and was a further 0.05 to 0.36 eV uphill (2% to 13% of the error). In rev-vdW-DF2, 93 differences between them of over 0.3 eV (5.1 on average) were 15% off, and 95% had the right sign. So rev-vdW-DF2 missed our pass mark (0.5 eV and 15%). For 3 that burn two precursors' ligands, the mean absolute error was 5.53 eV (8.9% of the mean size) in rev-vdW-DF2, 4.46 (7.1%) in r²SCAN+rVV10, 5.67 (9.1%) in optB88-vdW and 4.88 (7.8%) in RPBE. So rev-vdW-DF2 missed our pass mark (the same).", "Against 15 barriers of small molecules on Ru, Rh, Ir and NiAl, derived from measurements (three are those of functionals that match molecular beams, one of them RPBE), the mean absolute error was 0.41 eV (46% of the mean size) in rev-vdW-DF2, 0.50 (55%) in r²SCAN+rVV10, 0.35 (39%) in optB88-vdW and 0.16 (18%) in RPBE. On average rev-vdW-DF2 put the 7 from the gas 0.56 eV (77%) too low, the 5 splittings on the surface 0.29 eV (31%) too low and the 3 recombinations 0.28 eV (22%) too high. In rev-vdW-DF2, 29 differences between them of over 0.2 eV (0.87 on average) were 58% off, and 86% had the right sign. So rev-vdW-DF2 missed our pass mark (0.2 eV and 25%, with differences under 50% off and 85% right in sign). RPBE met it. Trends between faces are barely tested. No measured case had a halogen, a precursor or a large ligand, or was on Mo or a silicide.", "Against 9 binding energies of H, O and small molecules on Ru, Rh and Ir, derived from measurements, the mean absolute error was 0.33 eV (29% of the mean size) in rev-vdW-DF2, 0.49 (43%) in r²SCAN+rVV10, 0.33 (29%) in optB88-vdW and 0.29 (25%) in RPBE. In rev-vdW-DF2, all of them were too strong. RPBE's error is mostly that of NH₃ and two alkanes, which it binds too weakly or not at all. In rev-vdW-DF2, 7 differences between them of over 0.2 eV (0.61 on average) were 25% off, and 100% had the right sign. So rev-vdW-DF2 missed our pass mark (0.2 eV and 25%, with differences under 50% off and 85% right in sign). Trends between faces are barely tested. No measured case had a halogen, a precursor or a large ligand, or was on Mo or a compound."], "this_network": {"fragments": 69, "steps": {"with a saddle": 94, "with no saddle on their lowest proposed path": 2, "with an estimated top": 1, "dropped, since a fragment of theirs falls apart by itself": 1}, "layers": 14}, "how_steps_are_given": "Each functional's list is the reaction energy and the barrier (electronic, in eV), and log10 of the rate constant per second at 200, 300 and 400 °C. All are for the bare face, and count from reactants that lie apart, so crowding changes them. A rate is the constant times each reactant's coverage, and a landing's is for one site at its dose's pressure. The bonds and the prefactor are rev-vdW-DF2's, and the prefactor goes with the electronic barrier at 300 °C. The lists of fastest steps rank only scissions, chosen transfers and desorption, and not additions or most other reverse steps, which may be faster.", "cycle": {"simulation": "rev-vdW-DF2's at 400 °C", "outcome": "no growth of Rh, with solid B favoured", "route": "A closed route for one unit of film, which doesn't run at any useful rate. It's pieced together from the commonest steps in any of that simulation's cycles, with a preference for taking up a co-reactant and for ordinary by-products.", "net": {"reaction": "Rh(hfac)(CO)2(g) + 1/2 BH3(g) → Rh(s) + 1/2 BH2OC(CF3)(CHC(CF3)(O))(g) + 1/2 Hhfac(g) + 2 CO(g)", "electronic energy, and free energy at 200, 300 and 400 °C with each gas at 1 bar, in eV": {"rev-vdW-DF2": [0.38, -0.71, -0.92, -1.13], "r²SCAN+rVV10": [0.5, -0.59, -0.8, -1.01], "optB88-vdW": [0.44, -0.64, -0.86, -1.07], "RPBE": [0.58, -0.5, -0.72, -0.93]}, "agreement": "The functionals agree on the sign at 300 °C, where they differ by up to 0.20 eV, or 24% of its mean size.", "by_other_methods": {"about": "Enthalpy at 298 K, partly from measurement. The gases and the solid's free atoms are in each method, in Gaussians, with rev-vdW-DF2's vibrations. The atoms condense by their elements' measured enthalpies of sublimation (CRC Handbook, 2000), and a compound forms from its elements in rev-vdW-DF2. It has no spin–orbit coupling, whose lowering of a heavy atom would put deposition further downhill. No rate or simulation uses it. Against the tabulated enthalpies of 12 reductions of gaseous halides and oxides by H₂, the mean absolute error was 0.46 eV (20% of the mean size) in ωB97M-V, 0.55 (23%) in ωB97M(2) and 0.35 (15%) in CCSD(T). So ωB97M-V missed our pass mark (0.5 eV and 15%). On the 26 reactions by which the slabs' methods were checked, the mean absolute error was 0.72 eV (21% of the mean size) in ωB97M-V, 0.85 (25%) in ωB97M(2) and 0.32 (9.4%) in CCSD(T). On the 3 that burn ligands, the mean absolute error was 1.68 eV (2.7% of the mean size) in ωB97M-V, 1.68 (2.7%) in ωB97M(2) and 0.32 (2.1%) in CCSD(T) (on the 1 that gave a value). No scored case had Rh or Ir.", "enthalpy_at_25_°C_eV": {"CCSD(T)": -0.24, "ωB97M-V": -0.66, "ωB97M(2)": -0.07}}}, "doses": [{"dose": "Rh(hfac)(CO)2", "sum": "Rh(hfac)(CO)2(g) → Rh(s) + 1/2 Hhfac(g) + CF3CO* + 2 CO(g) + 1/2 C*", "steps": [{"step": "Rh(hfac)(CO)2(g) → Rh(hfac)(CO)2*", "rev-vdW-DF2": [-4.26, 0.0, 3.6, 3.6, 3.5], "r²SCAN+rVV10": [-5.2, 0.0, 3.6, 3.6, 3.5], "optB88-vdW": [-4.24, 0.0, 3.6, 3.6, 3.5], "RPBE": [-1.37, 0.0, 3.6, 3.6, 3.5]}, {"step": "Rh(hfac)(CO)2* → Rh(hfac)(CO)* + CO*", "rev-vdW-DF2": [-0.08, 0.22, 10.6, 11.0, 11.3], "r²SCAN+rVV10": [-0.05, 0.2, 10.8, 11.2, 11.5], "optB88-vdW": [-0.08, 0.21, 10.7, 11.1, 11.4], "RPBE": [-0.2, 0.19, 10.9, 11.3, 11.5], "bonds_at_the_saddle": "Rh–C 2.76 Å", "log10_prefactor": 12.9}, {"step": "Rh(hfac)(CO)* → Rh(hfac)* + CO*", "rev-vdW-DF2": [0.27, 0.46, 8.0, 8.9, 9.5], "r²SCAN+rVV10": [0.27, 0.43, 8.4, 9.2, 9.7], "optB88-vdW": [0.27, 0.45, 8.1, 8.9, 9.5], "RPBE": [0.26, 0.47, 7.9, 8.8, 9.4], "bonds_at_the_saddle": "Rh–C 2.78 Å", "log10_prefactor": 12.9}, {"step": "Rh(hfac)* → Rh* + hfac*", "rev-vdW-DF2": [-0.06, 0.33, 8.8, 9.4, 9.8], "r²SCAN+rVV10": [-0.02, 0.31, 9.0, 9.6, 10.0], "optB88-vdW": [-0.07, 0.32, 8.9, 9.5, 9.9], "RPBE": [-0.18, 0.39, 8.2, 8.9, 9.4], "bonds_at_the_saddle": "Rh–O 2.92 Å", "log10_prefactor": 12.3}, {"step": "hfac* → CHC(CF3)O* + CF3CO*", "times": "1/2", "rev-vdW-DF2": [-0.51, 0.6, 7.1, 8.2, 8.9], "r²SCAN+rVV10": [-0.62, 0.58, 7.3, 8.4, 9.1], "optB88-vdW": [-0.46, 0.64, 6.7, 7.9, 8.7], "RPBE": [-0.5, 0.63, 6.8, 7.9, 8.8], "bonds_at_the_saddle": "C–C 1.90 Å", "log10_prefactor": 13.5}, {"step": "CHC(CF3)O* → CC(CF3)O* + H*", "times": "1/2", "rev-vdW-DF2": [0.24, 0.87, 5.6, 7.0, 8.0], "r²SCAN+rVV10": [0.24, 0.91, 5.1, 6.6, 7.7], "optB88-vdW": [0.33, 0.95, 4.7, 6.2, 7.4], "RPBE": [0.16, 0.81, 6.2, 7.5, 8.4], "bonds_at_the_saddle": "C–H 1.56 Å", "log10_prefactor": 14.6}, {"step": "hfac* + H* → Hhfac*", "times": "1/2", "rev-vdW-DF2": [-0.01, 0.9, 3.7, 5.3, 6.5], "r²SCAN+rVV10": [0.05, 1.01, 2.6, 4.4, 5.7], "optB88-vdW": [0.0, 0.93, 3.4, 5.1, 6.3], "RPBE": [0.02, 0.93, 3.4, 5.0, 6.2], "bonds_at_the_saddle": "O–H 1.36 Å", "log10_prefactor": 13.2}, {"step": "Hhfac* → Hhfac(g)", "times": "1/2", "rev-vdW-DF2": [2.41, 2.41, -6.2, -1.8, 1.3], "r²SCAN+rVV10": [3.06, 3.06, -13.1, -7.5, -3.6], "optB88-vdW": [2.47, 2.47, -6.8, -2.3, 0.9], "RPBE": [0.42, 0.42, 13.0, 13.1, 13.1], "log10_prefactor": 19.4}, {"step": "CC(CF3)O* → CF3CO* + C*", "times": "1/2", "rev-vdW-DF2": [-1.2, 0.73, 5.5, 6.8, 7.7], "r²SCAN+rVV10": [-1.4, 0.72, 5.6, 6.9, 7.8], "optB88-vdW": [-1.12, 0.79, 4.9, 6.3, 7.3], "RPBE": [-0.96, 0.8, 4.7, 6.2, 7.2], "bonds_at_the_saddle": "C–C 1.85 Å", "log10_prefactor": 13.2}, {"step": "CO* → CO(g)", "times": "2", "rev-vdW-DF2": [2.12, 2.12, -6.1, -2.3, 0.3], "r²SCAN+rVV10": [2.33, 2.33, -8.4, -4.2, -1.3], "optB88-vdW": [2.06, 2.06, -5.5, -1.8, 0.7], "RPBE": [1.66, 1.66, -1.3, 1.7, 3.7], "log10_prefactor": 16.3}, {"step": "Rh* → Rh(s)", "reaction_energy_eV": {"rev-vdW-DF2": -0.83, "r²SCAN+rVV10": -0.84, "optB88-vdW": -0.76, "RPBE": -0.67}}]}, {"dose": "B2H6", "sum": "CF3CO* + 1/2 BH3(g) + 1/2 C* → 1/2 BH2OC(CF3)(CHC(CF3)(O))(g)", "steps": [{"step": "CF3CO* + C* → CC(CF3)O*", "times": "1/2", "rev-vdW-DF2": [1.2, 1.93, -7.2, -3.6, -1.1], "r²SCAN+rVV10": [1.4, 2.11, -9.2, -5.2, -2.5], "optB88-vdW": [1.12, 1.91, -7.0, -3.5, -1.0], "RPBE": [0.96, 1.76, -5.5, -2.2, 0.2], "bonds_at_the_saddle": "C–C 1.85 Å", "log10_prefactor": 13.3}, {"step": "BH3(g) → BH3*", "times": "1/2", "rev-vdW-DF2": [-2.87, 0.0, 0.8, 2.4, 3.6], "r²SCAN+rVV10": [-3.27, 0.0, 0.1, 1.9, 3.2], "optB88-vdW": [-2.55, 0.0, 1.4, 2.9, 4.0], "RPBE": [-2.22, 0.0, 1.3, 2.9, 4.0]}, {"step": "BH3* → BH2* + H*", "times": "1/2", "rev-vdW-DF2": [-0.45, 0.04, 13.0, 13.1, 13.1], "r²SCAN+rVV10": [-0.56, 0.01, 13.0, 13.1, 13.1], "optB88-vdW": [-0.4, 0.06, 13.0, 13.1, 13.1], "RPBE": [-0.39, 0.06, 13.0, 13.1, 13.1], "bonds_at_the_saddle": "B–H 1.75 Å", "log10_prefactor": 13.4}, {"step": "CC(CF3)O* + H* → CHC(CF3)O*", "times": "1/2", "rev-vdW-DF2": [-0.24, 0.63, 5.9, 7.1, 8.0], "r²SCAN+rVV10": [-0.24, 0.67, 5.5, 6.8, 7.7], "optB88-vdW": [-0.33, 0.62, 6.0, 7.2, 8.0], "RPBE": [-0.16, 0.65, 5.7, 6.9, 7.8], "bonds_at_the_saddle": "C–H 1.56 Å", "log10_prefactor": 12.6}, {"step": "CHC(CF3)O* + CF3CO* → hfac*", "times": "1/2", "rev-vdW-DF2": [0.51, 1.11, 0.8, 2.9, 4.4], "r²SCAN+rVV10": [0.62, 1.2, -0.2, 2.1, 3.7], "optB88-vdW": [0.46, 1.1, 1.0, 3.0, 4.5], "RPBE": [0.5, 1.13, 0.6, 2.7, 4.2], "bonds_at_the_saddle": "C–C 1.90 Å", "log10_prefactor": 12.7}, {"step": "hfac* + BH2* → BH2OC(CF3)(CHC(CF3)(O))*", "times": "1/2", "rev-vdW-DF2": [0.56, 1.16, -0.8, 1.5, 3.1], "r²SCAN+rVV10": [0.77, 1.34, -2.8, -0.1, 1.8], "optB88-vdW": [0.35, 1.01, 0.8, 2.8, 4.3], "RPBE": [0.63, 1.28, -2.2, 0.4, 2.2], "bonds_at_the_saddle": "B–O 1.98 Å", "log10_prefactor": 11.7}, {"step": "BH2OC(CF3)(CHC(CF3)(O))* → BH2OC(CF3)(CHC(CF3)(O))(g)", "times": "1/2", "rev-vdW-DF2": [2.55, 2.55, -9.6, -4.7, -1.3], "r²SCAN+rVV10": [3.31, 3.31, -17.6, -11.3, -7.0], "optB88-vdW": [2.53, 2.53, -9.3, -4.5, -1.1], "RPBE": [0.38, 0.38, 13.0, 13.1, 13.1], "log10_prefactor": 17.7}]}]}, "competing_reactions": {"fastest_steps_of_each_reactant_and_ligand": {"Rh(hfac)(CO)2*": [{"step": "Rh(hfac)(CO)2* → Rh(hfac)(CO)* + CO*", "values": "as above"}, {"step": "Rh(hfac)(CO)2* → Rh(CO)2* + hfac*", "rev-vdW-DF2": [0.1, 0.91, 3.9, 5.5, 6.7], "r²SCAN+rVV10": [0.18, 0.93, 3.6, 5.3, 6.5], "optB88-vdW": [0.1, 0.9, 3.9, 5.5, 6.7], "RPBE": [-0.17, 0.87, 4.2, 5.8, 7.0], "bonds_at_the_saddle": "Rh–O 2.82 Å", "log10_prefactor": 13.5}, {"step": "Rh(hfac)(CO)2* → Rh(CF3C(O)CC(CF3)O)(CO)2* + H*", "rev-vdW-DF2": [0.31, 1.14, 2.6, 4.5, 5.8], "r²SCAN+rVV10": [0.29, 1.2, 2.0, 4.0, 5.4], "optB88-vdW": [0.4, 1.23, 1.7, 3.7, 5.2], "RPBE": [0.28, 1.21, 1.8, 3.9, 5.3], "bonds_at_the_saddle": "C–H 1.62 Å", "log10_prefactor": 14.5}, {"step": "Rh(hfac)(CO)2* → Rh(hfac)(CO)2(g)", "rev-vdW-DF2": [4.26, 4.26, -25.9, -18.0, -12.5], "r²SCAN+rVV10": [5.2, 5.2, -36.0, -26.3, -19.5], "optB88-vdW": [4.24, 4.24, -25.7, -17.8, -12.3], "RPBE": [1.37, 1.37, 4.9, 7.4, 9.2], "log10_prefactor": 19.4}], "BH3*": [{"step": "BH3* → BH2* + H*", "values": "as above"}, {"step": "BH3* → BH3(g)", "rev-vdW-DF2": [2.87, 2.87, -15.1, -9.7, -5.9], "r²SCAN+rVV10": [3.27, 3.27, -19.4, -13.2, -8.9], "optB88-vdW": [2.55, 2.55, -11.7, -6.9, -3.5], "RPBE": [2.22, 2.22, -8.2, -4.0, -1.0], "log10_prefactor": 15.5}], "CO*": [{"step": "CO* → CO(g)", "values": "as above"}, {"step": "CO* → C* + O*", "rev-vdW-DF2": [0.24, 2.0, -8.6, -5.0, -2.5], "r²SCAN+rVV10": [0.05, 2.01, -8.7, -5.1, -2.5], "optB88-vdW": [0.37, 2.13, -10.0, -6.1, -3.4], "RPBE": [0.64, 2.31, -11.9, -7.7, -4.8], "bonds_at_the_saddle": "C–O 1.87 Å", "log10_prefactor": 12.6}], "hfac*": [{"step": "hfac* → CF3C(O)CC(CF3)O* + H*", "rev-vdW-DF2": [-0.26, 0.57, 8.5, 9.4, 9.9], "r²SCAN+rVV10": [-0.37, 0.54, 8.9, 9.6, 10.2], "optB88-vdW": [-0.17, 0.68, 7.4, 8.4, 9.1], "RPBE": [-0.12, 0.66, 7.6, 8.6, 9.3], "bonds_at_the_saddle": "C–H 1.44 Å", "log10_prefactor": 14.4}, {"step": "hfac* → CHC(CF3)O* + CF3CO*", "values": "as above"}]}, "the_precursor_alone": {"about": "One dose and purge of the precursor on the clean face at 400 °C, in rev-vdW-DF2's simulation.", "gases_given_off_less_taken_up_per_nm2": {"CO(g)": 5.4, "Rh(hfac)(CO)2(g)": -2.6, "HF(g)": 2.6, "CO2(g)": 2.3, "CF3CHO(g)": 0.047, "H2(g)": 0.011}, "left_on_each_nm2": {"CF*": 5.8, "CCF3*": 2.0, "CF3CO*": 0.42, "F*": 0.12}, "one_of_its_routes": "Rh(hfac)(CO)2(g) → Rh(s) + CCF3* + CO2(g) + 2 CO(g) + HF(g) + 2 CF*", "steps": [{"step": "Rh(hfac)(CO)2(g) → Rh(hfac)(CO)2*", "values": "as above"}, {"step": "Rh(hfac)(CO)2* → Rh(hfac)(CO)* + CO*", "values": "as above"}, {"step": "Rh(hfac)(CO)* → Rh(hfac)* + CO*", "values": "as above"}, {"step": "Rh(hfac)* → Rh* + hfac*", "values": "as above"}, {"step": "hfac* → CF3C(O)CC(CF3)O* + H*", "values": "as above"}, {"step": "CF3C(O)CC(CF3)O* → CF2C(O)CC(CF3)O* + F*", "rev-vdW-DF2": [0.01, 0.98, 2.8, 4.6, 5.9], "r²SCAN+rVV10": [-0.07, 1.01, 2.5, 4.4, 5.7], "optB88-vdW": [-0.03, 0.95, 3.2, 4.9, 6.1], "RPBE": [0.15, 1.14, 1.1, 3.2, 4.7], "bonds_at_the_saddle": "C–F 1.89 Å", "log10_prefactor": 13.3}, {"step": "CF2C(O)CC(CF3)O* → CF3C(O)CC(CF)O* + F*", "rev-vdW-DF2": [-0.7, 0.52, 7.9, 8.9, 9.6], "r²SCAN+rVV10": [-0.8, 0.59, 7.2, 8.3, 9.0], "optB88-vdW": [-0.77, 0.44, 8.8, 9.6, 10.2], "RPBE": [-0.77, 0.41, 9.1, 9.9, 10.4], "bonds_at_the_saddle": "C–F 1.91 Å", "log10_prefactor": 13.5}, {"step": "CF3C(O)CC(CF)O* → CF3C(O)CCO* + CF*", "rev-vdW-DF2": [-0.49, 0.87, 4.9, 6.5, 7.6], "r²SCAN+rVV10": [-0.55, 0.91, 4.5, 6.2, 7.3], "optB88-vdW": [-0.39, 0.88, 4.8, 6.4, 7.5], "RPBE": [-0.45, 0.86, 5.0, 6.6, 7.7], "bonds_at_the_saddle": "C–C 2.18 Å", "log10_prefactor": 14.1}, {"step": "CF3C(O)CCO* → CC(CF3)O* + CO*", "rev-vdW-DF2": [-0.71, 0.54, 7.8, 8.7, 9.4], "r²SCAN+rVV10": [-0.74, 0.53, 7.8, 8.8, 9.4], "optB88-vdW": [-0.69, 0.53, 7.8, 8.8, 9.4], "RPBE": [-0.97, 0.52, 7.9, 8.9, 9.5], "bonds_at_the_saddle": "C–C 1.95 Å", "log10_prefactor": 13.5}, {"step": "CC(CF3)O* → CF3CO* + C*", "values": "as above"}, {"step": "CF3CO* → CCF3* + O*", "rev-vdW-DF2": [-0.23, 1.03, 2.4, 4.3, 5.6], "r²SCAN+rVV10": [-0.32, 1.11, 1.6, 3.6, 5.0], "optB88-vdW": [-0.18, 1.01, 2.6, 4.5, 5.8], "RPBE": [-0.13, 1.02, 2.5, 4.4, 5.7], "bonds_at_the_saddle": "O–C 2.08 Å", "log10_prefactor": 13.3}, {"step": "CO* + O* → CO2*", "rev-vdW-DF2": [0.68, 0.94, 2.1, 3.9, 5.1], "r²SCAN+rVV10": [0.67, 1.07, 0.8, 2.8, 4.1], "optB88-vdW": [0.71, 0.95, 2.0, 3.8, 5.0], "RPBE": [0.76, 0.96, 2.0, 3.7, 5.0], "bonds_at_the_saddle": "O–C 1.75 Å", "log10_prefactor": 12.1}, {"step": "CO2* → CO2(g)", "rev-vdW-DF2": [0.43, 0.43, 11.8, 12.6, 13.1], "r²SCAN+rVV10": [0.75, 0.75, 8.4, 9.8, 10.7], "optB88-vdW": [0.4, 0.4, 12.2, 12.9, 13.1], "RPBE": [-0.47, 0.0, 13.0, 13.1, 13.1], "log10_prefactor": 16.4}, {"step": "CO* → CO(g)", "times": "2", "values": "as above"}, {"step": "C* + F* → CF*", "rev-vdW-DF2": [0.42, 1.39, -1.5, 1.0, 2.9], "r²SCAN+rVV10": [0.61, 1.61, -3.8, -0.9, 1.2], "optB88-vdW": [0.43, 1.4, -1.6, 1.0, 2.8], "RPBE": [0.3, 1.3, -0.6, 1.8, 3.5], "bonds_at_the_saddle": "C–F 1.83 Å", "log10_prefactor": 13.3}, {"step": "F* + H* → HF*", "rev-vdW-DF2": [0.45, 0.83, 5.1, 6.6, 7.6], "r²SCAN+rVV10": [0.67, 0.98, 3.6, 5.3, 6.5], "optB88-vdW": [0.47, 0.88, 4.6, 6.1, 7.2], "RPBE": [0.19, 0.82, 5.3, 6.7, 7.7], "bonds_at_the_saddle": "F–H 1.27 Å", "log10_prefactor": 13.9}, {"step": "HF* → HF(g)", "rev-vdW-DF2": [0.21, 0.21, 11.4, 11.7, 11.8], "r²SCAN+rVV10": [0.3, 0.3, 10.5, 10.9, 11.2], "optB88-vdW": [0.23, 0.23, 11.2, 11.5, 11.7], "RPBE": [0.03, 0.03, 13.0, 13.1, 13.1], "log10_prefactor": 13.5}, {"step": "Rh* → Rh(s)", "values": "as above"}]}, "by_thermodynamics": {"about": "Each reactant's most favourable overall reaction by itself or with the film, whatever its rate, among the calculated solids and this network's gases, by rev-vdW-DF2's free energy at 300 °C.", "Rh(hfac)(CO)2": {"reaction": "2/3 Rh(s) + Rh(hfac)(CO)2(g) → 5/3 RhF3(s) + 5 C(s) + 2 CO2(g) + HF(g)", "electronic energy, and free energy at 200, 300 and 400 °C with each gas at 1 bar, in eV": {"rev-vdW-DF2": [-2.34, -3.23, -3.4, -3.56], "r²SCAN+rVV10": [-3.15, -4.04, -4.2, -4.36], "optB88-vdW": [-2.96, -3.85, -4.02, -4.18], "RPBE": [-0.99, -1.88, -2.05, -2.21]}, "agreement": "The functionals agree on the sign at 300 °C, where they differ by up to 2.15 eV, or 63% of its mean size."}, "B2H6": {"reaction": "14/3 Rh(s) + B2H6(g) → 2/3 Rh7B3(s) + 3 H2(g)", "electronic energy, and free energy at 200, 300 and 400 °C with each gas at 1 bar, in eV": {"rev-vdW-DF2": [-1.69, -3.19, -3.42, -3.66], "r²SCAN+rVV10": [-1.69, -3.18, -3.42, -3.66], "optB88-vdW": [-1.39, -2.88, -3.12, -3.36], "RPBE": [-1.43, -2.92, -3.15, -3.4]}, "agreement": "The functionals agree on the sign at 300 °C, where they differ by up to 0.30 eV, or 9% of its mean size."}}, "decomposition_in_the_gas": {"method": "Single points in Gaussian bases in our DFT code, on PBE0-D3(BJ) structures, for the single steps that a search with the learned potential OrbMol-v2 found likeliest. Saddles have transition-state theory's rates, and bonds that break without one a ceiling, from rejoining at every collision. The rates are for 10 Pa of the vapour in 100 Pa of N2, and are forward ones alone, so less is lost where the products rejoin. Surfaces, chains and routes of several steps aren't counted, and can be far faster. Against 5 measured rates of silanes' and aluminium alkyls' eliminations at high pressure, the rates were off by a mean factor of 18.1 in ωB97M-V, 19.8 in PBE0-D3(BJ) and 86.0 in r²SCAN-D4. As free-energy barriers, in ωB97M-V, 8 differences between them of over 0.2 eV (0.68 on average) were 29% off, and 100% had the right sign. So ωB97M-V missed our pass mark (tenfold, with differences under 50% off and 85% right in sign). No transition metal's rate was checked, nor the slowing at low pressure. These rates aren't in the simulation.", "Rh(hfac)(CO)2": {"fastest_at_400_°C": "Rh(hfac)(CO)2 → Rh(hfac)(CO) + CO", "log10 of a ceiling on the calculated channels' forward rate per second at 200, 300 and 400 °C": {"ωB97M-V": [-3.6, 0.2, 2.9], "PBE0-D3(BJ)": [-6.6, -2.2, 0.8], "r²SCAN-D4": [-8.3, -3.6, -0.4], "ωB97M(2)": [-6.4, -2.1, 1.0], "CCSD(T)": [-5.9, -1.6, 1.3]}}, "B2H6": {"fastest_at_400_°C": "BH3 → BH + H2", "doubts": ["These are the rates of the route through single BH3 alone, and neither the vapour's rate nor a ceiling on it: at 300 °C it's mostly oligomers, which may decompose far faster by themselves.", "The splitting of B2H6 isn't counted as decomposition. In ωB97M-V, under 0.1% of the formula units in 10 Pa are single BH3 at 100 °C, and 12.3% at 400 °C. The total lacks their reactions with each other, and the oligomers' own channels."], "log10 of the calculated channels' forward rate per second at 200, 300 and 400 °C": {"ωB97M-V": [-31.9, -23.5, -17.6], "PBE0-D3(BJ)": [-34.6, -25.7, -19.4], "r²SCAN-D4": [-33.9, -25.1, -19.0], "ωB97M(2)": [-32.9, -24.3, -18.2], "CCSD(T)": [-30.6, -22.4, -16.6]}}}}, "simulated_growth": {"about": "Simulated every 25 °C. Growth is the metal's atoms a nm² in the last cycle, and counts from 0.15. It's unlimited, as in chemical vapour deposition, if it's over 30 or if a dose of the precursor by itself still deposits over a quarter as much after 200 to 1,900 s of it, on the shared steps, which lack any traps or routes that this cycle's add. That deposit may then still be changing, by tenfold or more. What one reactant deposits otherwise is named at about that share, and etching is a net loss of the metal. Such rates assume an endless supply of gas. Self-limited growth needn't be saturated, since the cycle may clear the residues that stop a reactant by itself. A window is where growth is self-limited, the metal's share of the deposit is within 9 at.% of the film's, the precursor doesn't go on depositing with its residues, and no foreign solid is named. One is named only if it's favoured at the end of every dose (in unlimited growth, of the precursor's), among the elements and the incomplete set of compounds, nearly all binary, that were calculated. The face also has to hold over one atom a nm² of each of its foreign elements, even if only in whole ligands, so a solid may be favoured within a window too. Of several, the one that gains most for each of its atoms is named, though another may be more stable. All four functionals put every checked deposition from a halide, a carbonyl or RuO4 too far uphill, by about half of its enthalpy's mean size, so a lack of growth, or etching, may be false even where they agree.", "doubt": "The precursor's carbon has no sink in the model's main runs, so any that stays shuts the face, and limits the growth by assumption. A lack of deposition by the precursor alone, or a window's upper end, is therefore no sign that it's stable. In the other limit, if its carbon can also become graphite with no barrier, which may be too easy, the precursor alone still stops up to 650 °C in rev-vdW-DF2. Other residues, or fragments that don't reach bare C, can still shut the face, so that is no sign of stability either. Near or below the simulated amounts of B*, DFT's layers rebuild the face or react, so their saturation is unsure, and a real face may go on reacting.", "rev-vdW-DF2": {"outcomes": {"50 °C": "no growth of Rh, with solid B2O3 favoured", "75 to 125 °C": "no growth of Rh, with solid B6O favoured", "150 to 650 °C": "no growth of Rh, with solid B favoured"}, "°C": [100, 150, 200, 250, 300, 350, 400], "Rh in a cycle": [0.0059, 0, 0, 0, 0, 0, 0], "Rh from the precursor alone, with no sink for its carbon": [0, 0, 0, 0, 0, 0, 0], "Rh from the precursor alone, if its residues can form solids, and its carbon graphite, with no barrier": [0, 0, 0, 0, 0, 0, 0], "C left in broken ligands by its first dose": [7.7, 7.6, 8.8, 9.3, 9.8, 10, 11], "at_400_°C_where_the_cycles_give_no_growth": {"left_on_each_nm2": {"B*": 24, "C*": 5.9, "CF*": 4.0}, "most_limiting_step": "The face is still slowly filling with C, of which the doses remove less than they bring."}}, "r²SCAN+rVV10": {"outcomes": {"50 °C": "no growth of Rh, with solid B2O3 favoured", "75 to 125 °C": "no growth of Rh, with solid B6O favoured", "150 to 650 °C": "no growth of Rh, with solid B favoured"}, "°C": [100, 150, 200, 250, 300, 350, 400], "Rh in a cycle": [0, 0.0059, 0, 0, 0, 0, 0], "Rh from the precursor alone, with no sink for its carbon": [0, 0.014, 0, 0, 0, 0, 0], "Rh from the precursor alone, if its residues can form solids, and its carbon graphite, with no barrier": [0, 0.011, 0, 0, 0, 0, 0], "earlier_cycles_that_did_grow_where_the_last_doesn't,_if_ten_or_more": {"175 °C": 10}, "C left in broken ligands by its first dose": [8.3, 7.8, 8.0, 9.7, 9.6, 9.8, 10], "at_400_°C_where_the_cycles_give_no_growth": {"left_on_each_nm2": {"B*": 24, "C*": 5.8, "CF*": 5.4}, "most_limiting_step": "The face is still slowly filling with C, of which the doses remove less than they bring."}}, "optB88-vdW": {"outcomes": {"50 to 100 °C": "no growth of Rh, with solid B2O3 favoured", "125 to 650 °C": "no growth of Rh, with solid B favoured"}, "°C": [100, 150, 200, 250, 300, 350, 400], "Rh in a cycle": [0.006, 0, 0, 0, 0, 0, 0], "Rh from the precursor alone, with no sink for its carbon": [0, 0, 0, 0, 0, 0, 0], "Rh from the precursor alone, if its residues can form solids, and its carbon graphite, with no barrier": [0, 0, 0, 0, 0, 0, 0], "still_changing_in_the_last_cycle": "125 °C", "C left in broken ligands by its first dose": [8.2, 8.4, 9.2, 9.5, 10, 10, 10], "at_400_°C_where_the_cycles_give_no_growth": {"left_on_each_nm2": {"B*": 24, "CF*": 5.6, "C*": 4.8}, "most_limiting_step": "The face is still slowly filling with C and F, of which the doses remove less than they bring."}}, "RPBE": {"outcomes": {"50 to 75 °C": "no growth of Rh, with solid B2O3 favoured", "100 to 650 °C": "no growth of Rh, with solid B favoured"}, "°C": [100, 150, 200, 250, 300, 350, 400], "Rh in a cycle": [0, 0, 0, 0, 0, 0, 0], "Rh from the precursor alone, with no sink for its carbon": [0.0099, 0, 0, 0, 0, 0, 0], "Rh from the precursor alone, if its residues can form solids, and its carbon graphite, with no barrier": [0.01, 0, 0, 0, 0, 0, 0], "C left in broken ligands by its first dose": [5.7, 4.7, 10, 9.9, 7.4, 6.4, 5.5], "at_400_°C_where_the_cycles_give_no_growth": {"left_on_each_nm2": {"B*": 23, "C*": 6.2, "CF*": 1.5}}}, "rev-vdW-DF2, if every adsorbate crowds every other": {"50 to 550 °C": "no growth of Rh, with solid C favoured", "575 to 650 °C": "no growth of Rh, with solid B favoured"}}, "one_simulated_cycle": {"about": "Cycle 100 of rev-vdW-DF2's simulation at 400 °C, on each nm². Only the largest amounts are given.", "doses": [{"dose": "Rh(hfac)(CO)2", "gases_given_off_less_taken_up": {}, "left_after_its_purge": {"B*": 24, "C*": 5.9, "CF*": 4.0}}, {"dose": "B2H6", "gases_given_off_less_taken_up": {}, "left_after_its_purge": {"B*": 24, "C*": 5.9, "CF*": 4.0}}]}, "simulated_window_up_to_400_°C": {"rev-vdW-DF2": "none", "r²SCAN+rVV10": "none", "optB88-vdW": "none", "RPBE": "none", "agreement": "No functional has one.", "rev-vdW-DF2, if every adsorbate crowds every other": "none"}}